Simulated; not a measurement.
{"formula": "La3InS6", "space_group": "P2_12_12", "property": "electric field gradients and quadrupole couplings", "method": {"name": "r²SCAN", "program": "dft", "known_error": "In our tests on 74 crystals, 83 quadrupole couplings of various elements lay typically 10% from the measured ones, and within 25% four times in five, though small ones can be far off."}, "notes": ["The gradients are for atoms at rest. Vzz is the tensor's principal value of largest size. A coupling is the size of eQVzz/h, for the isotope's tabulated quadrupole moment Q (Stone, IAEA, INDC(NDS)-0833, 2021). A site's number counts its element's sites in the structure's order.", "Spin–orbit coupling is left out, which can move the gradients at and beside In. In our tests it moved some heavy elements' by next to nothing, and Bi's in Bi₂Se₃ by over half.", "The remaining notes are on the crystal's structure and ground state.", "The gap in r²SCAN is typically 20 to 30% too narrow, by our tests."], "caution": "Some of these results are doubtful; see the notes after them.", "values": {"sites": {"La1": {"Vzz_1e21_V_per_m2": 5.39, "asymmetry": 0.69, "isotope": "139La", "quadrupole_coupling_size_MHz": 26.9, "highest_NQR_line_MHz": 5.46}, "La2": {"Vzz_1e21_V_per_m2": -5.53, "asymmetry": 0.69, "isotope": "139La", "quadrupole_coupling_size_MHz": 27.6, "highest_NQR_line_MHz": 5.61}, "La3": {"Vzz_1e21_V_per_m2": -6.72, "asymmetry": 0.76, "isotope": "139La", "quadrupole_coupling_size_MHz": 33.5, "highest_NQR_line_MHz": 6.72}, "In1": {"Vzz_1e21_V_per_m2": -11.9, "asymmetry": 0.85, "Vzz_axis": "at 17° to its shortest bond (to S)", "isotope": "115In", "quadrupole_coupling_size_MHz": 222, "highest_NQR_line_MHz": 34.8}, "In2": {"Vzz_1e21_V_per_m2": 3.82, "asymmetry": 0.71, "Vzz_axis": "along b", "isotope": "115In", "quadrupole_coupling_size_MHz": 71.4, "highest_NQR_line_MHz": 11.4}, "S1": {"Vzz_1e21_V_per_m2": -3.76, "asymmetry": 0.95, "isotope": "33S", "quadrupole_coupling_size_MHz": 6.31, "highest_NQR_line_MHz": 3.6}, "S2": {"Vzz_1e21_V_per_m2": 7.15, "asymmetry": 0.35, "isotope": "33S", "quadrupole_coupling_size_MHz": 12.0, "highest_NQR_line_MHz": 6.12}, "S3": {"Vzz_1e21_V_per_m2": 7.65, "asymmetry": 0.05, "isotope": "33S", "quadrupole_coupling_size_MHz": 12.8, "highest_NQR_line_MHz": 6.42}, "S4": {"Vzz_1e21_V_per_m2": -1.52, "asymmetry": 0.07, "isotope": "33S", "quadrupole_coupling_size_MHz": 2.55, "highest_NQR_line_MHz": 1.28}, "S5": {"Vzz_1e21_V_per_m2": 1.82, "asymmetry": 0.76, "isotope": "33S", "quadrupole_coupling_size_MHz": 3.05, "highest_NQR_line_MHz": 1.67}, "S6": {"Vzz_1e21_V_per_m2": 2.48, "asymmetry": 0.25, "isotope": "33S", "quadrupole_coupling_size_MHz": 4.16, "highest_NQR_line_MHz": 2.1}}}, "structure": {"cell": {"a": 14.012, "b": 17.003, "c": 4.09}, "sites": [["La", "4c", 0.0355, 0.2203, 0.2474], ["La", "4c", 0.1914, 0.6421, 0.2463], ["La", "4c", 0.2486, 0.3899, 0.2427], ["In", "2a", 0, 0, 0.9244], ["In", "2b", 0, 0.5, 0.7462], ["S", "4c", 0.0193, 0.3984, 0.2461], ["S", "4c", 0.103, 0.912, 0.2628], ["S", "4c", 0.1058, 0.1068, 0.7489], ["S", "4c", 0.114, 0.7432, 0.7476], ["S", "4c", 0.1767, 0.2823, 0.7447], ["S", "4c", 0.1861, 0.5168, 0.7459]], "relaxed_in": "r²SCAN", "starting_structure": "a measured one from the Crystallography Open Database"}, "ground_state": {"method": "r²SCAN", "program": "dft", "energy_above_hull_meV_per_atom": 0, "magnetic_order": "none"}, "notes_on_the_results": {"notes": ["By Löwdin's projections, In1's p orbital along the axis of Vzz holds 0.56 electrons, and the two across it 0.50 each on average; In2's p orbital along the axis of Vzz holds 0.51 electrons, and the two across it 0.53 each on average. These counts move charge from anions to cations, so they compare only between sites with like neighbours, and to about 0.03 electron. In our tests an imbalance of under 0.2 electron followed the gradient poorly.", "Where the asymmetry is near 1, Vzz's sign and axis say little."]}, "run_times": {"this_property": ["r²SCAN single point with electric field gradients (40 atoms, 60 k-points): 38 s on 16 vCPUs (AMD EPYC).", "r²SCAN single point (40 atoms, 60 k-points): 55 s on 16 vCPUs (AMD EPYC).", "Together these used 25 vCPU-minutes."]}}